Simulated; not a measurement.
{"formula": "AgI", "space_group": "P6_3mc", "property": "an insulator's quasiparticle gap, with spin–orbit coupling", "method": {"name": "G₀W₀ with spin–orbit coupling, starting from the crystal as relaxed in r²SCAN+rVV10", "program": "dft", "run_in": "G₀W₀ with spin–orbit coupling", "as_run": ["G₀W₀ from r²SCAN, by the DFT code, on the structure that r²SCAN+rVV10 relaxed in the DFT code, with the screening's full dependence on frequency and without phonons. Each band edge is then moved as spin–orbit coupling moves it in r²SCAN."], "by_quantity": ["band gap, least direct gap: G₀W₀ from r²SCAN, plus r²SCAN's shift by spin–orbit coupling"], "in_general": "One step of many-body perturbation theory corrects the band edges, usually r²SCAN's. With elements beyond Ni, each then moves as spin–orbit coupling moves it in r²SCAN. Excitons and phonons are left out. On 23 heavy-atom crystals it missed measured gaps by 0.2 eV on average and 0.9 at worst, mostly too wide. Beyond those, CsF's was 0.8 too narrow. Those tests extrapolated the basis, where this calculation takes the DFT code's correction for it, and their errors needn't hold where compact d or f levels form a band edge. The DFT code calculates the quasiparticle levels, and r²SCAN's with and without the coupling. Our own scripts extrapolate the first in k-points, apply the DFT code's correction for the incomplete basis, interpolate them onto the crystal's denser bands, and add the coupling's effect.", "caveats": ["No parameter was fitted to measurement, but r²SCAN is G₀W₀'s usual start here because it came nearest to measured gaps in tests, which may have included this crystal."]}, "notes": ["G₀W₀ from r²SCAN, by the DFT code, on the structure that r²SCAN+rVV10 relaxed in the DFT code, with the screening's full dependence on frequency and without phonons. Each band edge is then moved as spin–orbit coupling moves it in r²SCAN."], "caution": "Some of these results are doubtful; see the notes after them.", "structure": {"cell": {"a": 4.605, "c": 7.538}, "sites": [["Ag", "2b", "1/3", "2/3", 0], ["I", "2b", "1/3", "2/3", 0.3742]], "relaxed_in": "r²SCAN+rVV10", "starting_structure": "a measured one from the Crystallography Open Database"}, "values": {"band_gap_by_G₀W₀_plus_r²SCAN's_shift_by_spin–orbit_coupling_in_eV": 2.92, "least_direct_gap_by_G₀W₀_plus_r²SCAN's_shift_by_spin–orbit_coupling_in_eV": 2.92, "excess_of_the_least_direct_gap_over_the_band_gap_by_G₀W₀_plus_r²SCAN's_shift_by_spin–orbit_coupling_in_eV": 0}, "notes_on_the_results": {"notes": ["Band gap in G₀W₀, with spin–orbit coupling: 2.92 eV, direct, at Γ. Without the coupling the band gap is 3.14 eV. The steps and the error that follow are of that gap.", "In r²SCAN without rVV10, G₀W₀'s two edge states lie 1.86 eV apart. With bare exact exchange in place of r²SCAN's exchange and correlation they would lie 8.8 eV apart, so screening takes back 5.6 eV. The quasiparticles' weights Z are 0.78 at the top and 0.82 at the bottom.", "Convergence: 100 k-points, with the screening and the empty bands cut off at 100 eV, give an unconverged 2.63 eV between the final edge states. Extrapolating the mesh, from 64 and 100 points, changes that by +0.02 eV. The DFT code's own correction for the incomplete basis, taken from two further runs on that finer mesh, one without it and one with it and with the program's own choice of bands and screening cutoff, changes those states' separation by +0.49 eV. The numerical error is about ±0.25 eV, mostly from the basis. That error's share from the basis isn't measured for this crystal, but is taken as 40% of the correction, and at least 0.25 eV.", "The compact d levels of Ag converge very slowly with the basis in GW, so where they form a band edge, the gap rests on the DFT code's correction for that basis, and may be off by a few tenths of an eV."], "on_the_method": {"caveats": ["The compact d levels of Ag converge very slowly with the basis in GW, so where they form a band edge, the gap rests on the DFT code's correction for that basis, and may be off by a few tenths of an eV.", "The numerical error is about ±0.25 eV, mostly from the basis. That error's share from the basis isn't measured for this crystal, but is taken as 40% of the correction, and at least 0.25 eV."], "uncertainty_of_the_calculation": {"band gap": "0.25 eV"}}}, "run_times": {"this_calculation": ["G₀W₀@r²SCAN quasiparticle energies with their ground state, 3 runs (4 atoms, 350 bands, 100 eV screening cutoff): from 28 s (18 k-points) to 4.0 min (100 k-points) on 4 vCPUs (AMD EPYC), summing to 6.6 min.", "G₀W₀@r²SCAN quasiparticle energies without the basis correction, with their ground state (4 atoms, 100 k-points, 350 bands, 100 eV screening cutoff): 58 s on 4 vCPUs (Intel Xeon).", "G₀W₀@r²SCAN quasiparticle energies with the basis correction, with their ground state (4 atoms, 100 k-points, 221 bands, 100 eV screening cutoff): 39 s on 4 vCPUs (Intel Xeon).", "r²SCAN+rVV10 single point with band energies (4 atoms, 75 k-points, bands at 20 k-points): 6 s on 4 vCPUs (AMD EPYC).", "r²SCAN single point, 2 runs (4 atoms): 2 s (75 k-points) and 4 s (320 k-points) on 4 vCPUs (AMD EPYC).", "r²SCAN single point with band energies, 2 runs (4 atoms, 75 k-points): 2 s (bands at 3 k-points) and 6 s (bands at 60 k-points) on 4 vCPUs (AMD EPYC).", "r²SCAN+SOC single point with band energies (4 atoms, 75 k-points, with a search for the band edges over many further k-points): 12 s on 16 vCPUs (AMD EPYC).", "Together these used 38 vCPU-minutes."]}}